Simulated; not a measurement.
{"formula": "IrO2", "space_group": "P4_2/mnm", "property": "phonon-limited electrical resistivity", "method": {"name": "Harmonic phonons and their coupling to the electrons by linear response in PBEsol, with spin–orbit coupling, and then the Boltzmann equation, whose result our own script scales to the converged plasma energy", "program": "dft", "known_error": "In our tests on 16 heavy metals it gave 0.6 to 1.3 times the measured resistivities, and typically 0.85 times."}, "notes": ["The mesh of phonons stands for a supercell 13 Å wide. The electrons' smearing of 0.4 eV, with which the phonons were calculated, can hide a weak charge-density wave.", "The resistivity that is given without an axis is the inverse of the conductivity's mean over directions, the mean free path is a mean too, and the plasma energy a root mean square.", "In our tests on 19 superconductors, which were without spin–orbit coupling, λ in PBEsol missed the value inferred from experiment by a factor of 1.4 on average.", "It's in PBEsol since the DFT code's linear response in r²SCAN doesn't take spin–orbit coupling."], "caution": "Some of these results are doubtful; see the notes after them.", "structure": {"cell": {"a": 4.487, "c": 3.162}, "sites": [["Ir", "2a", 0, 0, 0], ["O", "4f", 0.3086, 0.3086, 0]], "relaxed_in": "r²SCAN", "starting_structure": "a measured one from the Crystallography Open Database"}, "values": {"resistivity_300K_microohm_cm": 12, "resistivity_by_axis_300K_microohm_cm": {"a": 11, "c": 17}, "resistivity_rise_300K_percent_per_K": 0.55, "resistivity_77K_microohm_cm": 0.69, "resistivity_of_8nm_wire_along_best_of_three_axes_300K_microohm_cm": 24, "current_weighted_mean_free_path_300K_nm": 12, "drude_lifetime_300K_fs": 35, "electronic_thermal_conductivity_by_wiedemann_franz_300K_W_per_m_K": 59, "plasma_energy_eV": 3.3, "root_mean_square_fermi_speed_1e6_m_per_s": 0.31, "states_of_both_spins_at_fermi_level_per_eV_per_atom": 0.46, "electron_phonon_coupling_lambda": 0.18, "transport_electron_phonon_coupling": 0.18, "phonon_energy_below_which_half_of_the_transport_coupling_lies_meV": 70}, "measured": ["Measured: resistivity 35 μΩ cm (rutile, bulk).", "Measured: resistivity 28 μΩ cm (rutile, single crystal, in the basal plane, 300 K, resistivity).", "Measured: resistivity 49 μΩ cm (rutile, single crystal, along c, 300 K, resistivity).", "Measured: resistivity 50 μΩ cm (300 K).", "Measured: resistivity 49 μΩ cm (rutile, 300 K)."], "ground_state": {"method": "r²SCAN", "program": "dft", "energy_above_hull_meV_per_atom": 0, "magnetic_order": "none"}, "notes_on_the_results": {"notes": ["The values aren't for the structure given, but for the one to which it relaxes again in PBEsol without spin–orbit coupling, where its volume is 1.0% smaller.", "In μΩ cm, the resistivity is 1207 times the transport coupling, λ_tr, over the square of the plasma energy in eV, times 0.67 for how fully 300 K excites the phonons, and times 0.94 for the rest: the current favours the states that scatter least, and the bands change within kT of the Fermi level. The rise with temperature and the value at 77 K are by Ziman's formula, which at 77 K lay 10 to 80% above the full Boltzmann equation in our tests.", "The wire is a square one along a, the best of three directions at right angles, whose walls scatter every electron diffusely.", "The mean free path isn't scaled to the converged plasma energy, and its convergence with the mesh for the Fermi surface wasn't checked. With an eighth of the points on the mesh for the Fermi surface, the resistivity comes out within 1%, and the wire's differs by 5%. The full mesh's density of states is within 3% of the converged one. The phonons' own mesh wasn't refined. The phonons were calculated directly at only some of the wavevectors that would double the primitive cell, so an instability there could be missed. They are only interpolated at q = (0.5, 0, 0), q = (0.5, 0, 0.5), q = (0.5, 0.5, 0) and q = (0.5, 0.5, 0.5) in the reciprocal axes of the cell that is given."]}, "run_times": {"this_property": ["PBEsol single point, 2 runs (6 atoms): 2 s (175 k-points) and 4 s (1,408 k-points) on 4 vCPUs (AMD EPYC).", "PBEsol relaxation (6 atoms, 588 k-points, 4 steps): 15 s on 4 vCPUs (AMD EPYC).", "PBEsol+SOC DFPT electron–phonon coupling with its ground state, Boltzmann resistivity and Eliashberg equations (6 atoms, 972 k-points, 36-point q-mesh, 18,432-point fine k- and q-mesh): 53 min on 60 vCPUs (AMD EPYC).", "Together these used 53 vCPU-hours."]}}